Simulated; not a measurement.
{"formula": "BeTe", "space_group": "F-43m", "property": "core-level binding energy in X-ray photoemission", "of": {"line": "Be 1s"}, "method": {"name": "HSE06 without the valence electrons' spin–orbit coupling, with a core electron taken out of one atom in a supercell of 32 atoms, and the valence electrons relaxed (ΔSCF)", "program": "dft", "known_error": "In our tests without moments, this calculation in HSE06 missed 25 measured lines of B to Ti by 0.45 eV on average, mostly on the low side."}, "notes": ["The hole leaves the supercell charged. The DFT code adds 0.34 eV for its periodic images, with the electrons' permittivity of 6.9 that it gives in r²SCAN.", "Counted from the valence band's top, an energy tells as much of that top as of the atom's charge, and a spectrum that is counted from the Fermi level would lie higher.", "If the valence band's top is mainly of the p states of Te, spin–orbit coupling would raise it, and the energy with it, by tenths of an eV.", "The energies are the calculation's own, with no measured line to set their scale. In the supercell, the DFT code's search for a lower state of the electrons was off. Satellites, vibrations and surfaces are left out.", "The remaining notes are on the crystal's structure and ground state.", "The gap in r²SCAN is typically 20 to 30% too narrow, by our tests.", "With spin–orbit coupling a gap in r²SCAN is usually too narrow, so it needn't be nearer the real one than the gap without."], "structure": {"cell": {"a": 5.658}, "sites": [["Be", "4a", 0, 0, 0], ["Te", "4c", 0.25, 0.25, 0.25]], "relaxed_in": "r²SCAN", "starting_structure": "a calculated one from the Materials Project"}, "values": {"binding_energy_from_the_valence_band_top_eV": 112.16, "counted_from": "the valence band's top"}, "ground_state": {"method": "r²SCAN", "program": "dft", "energy_above_hull_meV_per_atom": 0, "magnetic_order": "none"}, "notes_on_the_results": {"notes": ["The same calculation in plain r²SCAN gives 112.70 eV. Part of that difference is the core's own, and alike in all of the element's crystals."]}, "run_times": {"this_property": ["HSE06 single point (2 atoms, 128 k-points): 5 s on 16 vCPUs (AMD EPYC).", "r²SCAN DFPT permittivity and Born charges with their ground state (2 atoms, 7×7×7 k-mesh, 7×7×7 k-mesh for the density and further k-points of its own for the field's response): 13 s on 4 vCPUs (Intel Xeon).", "pydefect, image-charge correction: 2 s on 4 vCPUs (Intel Xeon).", "HSE06 ΔSCF core-level binding energy from a ground state and a spin-polarised core-hole run (32 atoms, 2×2×2 k-mesh): 3.9 min on 16 vCPUs (AMD EPYC).", "r²SCAN single point (2 atoms, 128 k-points): 7 s on 4 vCPUs (Intel Xeon).", "r²SCAN ΔSCF core-level binding energy from a ground state and a spin-polarised core-hole run (32 atoms, 2×2×2 k-mesh): 17 s on 16 vCPUs (AMD EPYC).", "Together these used 70 vCPU-minutes."]}}